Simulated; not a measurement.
{"material": "amorphous Si₀.₆Hf₀.₄O₁.₄₅N₀.₃₆ on GaN", "family": "amorphous insulators on GaN and silicon carbide", "design": {"channel": "GaN", "host": "Si", "guest": "Hf", "share": 0.4, "nitrogen": 0.2}, "what": "one periodic stack of amorphous Si₀.₆Hf₀.₄O₁.₄₅N₀.₃₆ and GaN(0001), with two interfaces", "formula": "Ga120Hf16H18N136O65Si24", "method": "Quenched from the melt with the learned potential PET-MAD, and partly relaxed in r²SCAN with the channel's inner planes held. The barriers use this stack's line-up, HSE06 edges for the channel, and dielectric-dependent PBE0 edges for the vibrating glass. The channel is two mirrored halves, whose backs are capped with hydrogen and face each other across a gap.", "check_against_measurements": {"summary": "Barriers for holes were compared with 18 photoemission values from three groups, mostly of simple oxides on GaN. A change of insulator within one group's values was 0.63 eV off, against 1.03 eV for predicting no change, but among the metal oxides alone it was hardly better than predicting no change. Barriers for electrons failed the same check (1.6 eV off, no better than no change), and oxynitrides, the interface's own dipole and the other properties are unchecked.", "properties": {"barrier for holes": {"bar": "missed, with an error in a change of 0.63 eV, where 0.5 was allowed and predicting no change gives 1.03", "least_change_taken_as_resolved": "0.65 eV"}}, "failed": {"barrier for electrons": "an error in a change of 1.63 eV, against a bar of 0.50 and 1.60 for predicting no change"}}, "known_limit": "Against 12 measured cases on GaN and SiC, ten of this method's conduction edges were within about 0.8 eV, as often high as low. MgO's was about 3 eV too low, and that of an oxide of Al and Ti 1.5 eV too high. So a change in the barrier for electrons between insulators was no better than predicting none.", "caveats": ["By our own rule, a cell is partly crystallised if its cations' strongest Bragg peak is over half a perfect crystal's. Glassy ones have 0.15 to 0.4 of it, and some lie between.", "The hybrid's gaps of these glasses can miss those of real films by about 2 eV either way. Silica's is 9.9 eV against a measured 8.9 (Afanas'ev and Stesmans, 2000), and MgO's barriers on GaN are 2.3 eV for holes and 0.1 for electrons, against a measured 1.2 and 2.8 (Supardan and colleagues, 2019)."], "against_photoemission": "This very pair wasn't compared. In the check's SiO₂ on GaN, the barrier for holes is within 0.1 eV of the median of 2 series of measurements (whose values span 1.2 eV). Nitrogen moves the valence edge, and this design may miss by another amount.", "quench_ps": 13.8, "partly_crystallised": false, "strongest_bragg_peak_of_the_cations": 0.238, "barriers_ev": {"electrons": 2.23, "holes": 0.919}, "r2scan_gap_at_one_k_point_ev": 2.024, "largest_force_left_ev_angstrom": 0.108, "structure_from_learned_potential": {"lattice_angstrom": [[9.567, 5.524, 0.0], [-9.567, 5.524, 0.0], [0.0, 0.0, 47.325]], "sites_fractional": [["Ga", 0.0209, 0.509, 0.5929], ["Ga", 0.1626, 0.8343, 0.5933], ["Ga", 0.9989, 0.0081, 0.5932], ["Ga", 0.166, 0.3339, 0.5912], ["Ga", 0.3302, 0.6667, 0.5966], ["Ga", 0.3283, 0.1663, 0.5939], ["Ga", 0.4973, 0.5009, 0.5928], ["Ga", 0.6706, 0.8421, 0.5895], ["Ga", 0.4916, 0.0031, 0.5941], ["Ga", 0.6666, 0.3403, 0.5932], ["Ga", 0.8322, 0.6686, 0.5862], ["Ga", 0.8271, 0.1732, 0.5947], ["N", 0.174, 0.6779, 0.5782], ["N", 0.3275, 0.0002, 0.5795], ["N", 0.1648, 0.1665, 0.5782], ["N", 0.3332, 0.5045, 0.5793], ["N", 0.4998, 0.8405, 0.5801], ["N", 0.4965, 0.3347, 0.5799], ["N", 0.6659, 0.6685, 0.5777], ["N", 0.8357, 0.0105, 0.5793], ["N", 0.6588, 0.1691, 0.5797], ["N", 0.8432, 0.5051, 0.5811], ["N", 0.9972, 0.8396, 0.58], ["N", 0.996, 0.3336, 0.5792], ["Ga", 0.1686, 0.6683, 0.5379], ["Ga", 0.3331, 0.0002, 0.5383], ["Ga", 0.1671, 0.1669, 0.5377], ["Ga", 0.3333, 0.5016, 0.5384], ["Ga", 0.4981, 0.8342, 0.5386], ["Ga", 0.4988, 0.333, 0.5384], ["Ga", 0.6648, 0.6663, 0.5366], ["Ga", 0.8347, 0.0026, 0.5379], ["Ga", 0.6652, 0.1658, 0.5386], ["Ga", 0.8349, 0.4986, 0.5378], ["Ga", 0.0019, 0.8361, 0.5376], ["Ga", 0.9991, 0.3327, 0.5381], ["N", 0.0, 0.5, 0.5245], ["N", 0.1667, 0.8333, 0.5245], ["N", 0.0, 0.0, 0.5245], ["N", 0.1667, 0.3333, 0.5245], ["N", 0.3333, 0.6667, 0.5245], ["N", 0.3333, 0.1667, 0.5245], ["N", 0.5, 0.5, 0.5245], ["N", 0.6667, 0.8333, 0.5245], ["N", 0.5, 0.0, 0.5245], ["N", 0.6667, 0.3333, 0.5245], ["N", 0.8333, 0.6667, 0.5245], ["N", 0.8333, 0.1667, 0.5245], ["Ga", 0.0, 0.5, 0.4831], ["Ga", 0.1667, 0.8333, 0.4831], ["Ga", 0.0, 0.0, 0.4831], ["Ga", 0.1667, 0.3333, 0.4831], ["Ga", 0.3333, 0.6667, 0.4831], ["Ga", 0.3333, 0.1667, 0.4831], ["Ga", 0.5, 0.5, 0.4831], ["Ga", 0.6667, 0.8333, 0.4831], ["Ga", 0.5, 0.0, 0.4831], ["Ga", 0.6667, 0.3333, 0.4831], ["Ga", 0.8333, 0.6667, 0.4831], ["Ga", 0.8333, 0.1667, 0.4831], ["N", 0.1667, 0.6667, 0.4696], ["N", 0.3333, 1.0, 0.4696], ["N", 0.1667, 0.1667, 0.4696], ["N", 0.3333, 0.5, 0.4696], ["N", 0.5, 0.8333, 0.4696], ["N", 0.5, 0.3333, 0.4696], ["N", 0.6667, 0.6667, 0.4696], ["N", 0.8333, 1.0, 0.4696], ["N", 0.6667, 0.1667, 0.4696], ["N", 0.8333, 0.5, 0.4696], ["N", 0.0, 0.8333, 0.4696], ["N", 1.0, 0.3333, 0.4696], ["Ga", 0.1667, 0.6667, 0.4282], ["Ga", 0.3333, 1.0, 0.4282], ["Ga", 0.1667, 0.1667, 0.4282], ["Ga", 0.3333, 0.5, 0.4282], ["Ga", 0.5, 0.8333, 0.4282], ["Ga", 0.5, 0.3333, 0.4282], ["Ga", 0.6667, 0.6667, 0.4282], ["Ga", 0.8333, 1.0, 0.4282], ["Ga", 0.6667, 0.1667, 0.4282], ["Ga", 0.8333, 0.5, 0.4282], ["Ga", 0.0, 0.8333, 0.4282], ["Ga", 1.0, 0.3333, 0.4282], ["N", 0.0, 0.5, 0.4147], ["N", 0.1667, 0.8333, 0.4147], ["N", 0.0, 0.0, 0.4147], ["N", 0.1667, 0.3333, 0.4147], ["N", 0.3333, 0.6667, 0.4147], ["N", 0.3333, 0.1667, 0.4147], ["N", 0.5, 0.5, 0.4147], ["N", 0.6667, 0.8333, 0.4147], ["N", 0.5, 0.0, 0.4147], ["N", 0.6667, 0.3333, 0.4147], ["N", 0.8333, 0.6667, 0.4147], ["N", 0.8333, 0.1667, 0.4147], ["Ga", 0.0, 0.5, 0.3733], ["Ga", 0.1667, 0.8333, 0.3733], ["Ga", 0.0, 0.0, 0.3733], ["Ga", 0.1667, 0.3333, 0.3733], ["Ga", 0.3333, 0.6667, 0.3733], ["Ga", 0.3333, 0.1667, 0.3733], ["Ga", 0.5, 0.5, 0.3733], ["Ga", 0.6667, 0.8333, 0.3733], ["Ga", 0.5, 0.0, 0.3733], ["Ga", 0.6667, 0.3333, 0.3733], ["Ga", 0.8333, 0.6667, 0.3733], ["Ga", 0.8333, 0.1667, 0.3733], ["N", 0.1667, 0.6667, 0.3598], ["N", 0.3333, 1.0, 0.3598], ["N", 0.1667, 0.1667, 0.3598], ["N", 0.3333, 0.5, 0.3598], ["N", 0.5, 0.8333, 0.3598], ["N", 0.5, 0.3333, 0.3598], ["N", 0.6667, 0.6667, 0.3598], ["N", 0.8333, 1.0, 0.3598], ["N", 0.6667, 0.1667, 0.3598], ["N", 0.8333, 0.5, 0.3598], ["N", 0.0, 0.8333, 0.3598], ["N", 1.0, 0.3333, 0.3598], ["H", 0.3333, 1.0, 0.3383], ["H", 0.1667, 0.1667, 0.3383], ["H", 0.3333, 0.5, 0.3383], ["H", 0.5, 0.8333, 0.3383], ["H", 0.6667, 0.6667, 0.3383], ["H", 0.6667, 0.1667, 0.3383], ["H", 0.8333, 0.5, 0.3383], ["H", 0.0, 0.8333, 0.3383], ["H", 1.0, 0.3333, 0.3383], ["Ga", 0.9964, 0.4929, 0.0005], ["Ga", 0.1684, 0.831, 0.9966], ["Ga", 0.0002, 0.9927, 0.9968], ["Ga", 0.1564, 0.3263, 0.0043], ["Ga", 0.3288, 0.6607, 0.0003], ["Ga", 0.3317, 0.166, 0.9979], ["Ga", 0.4959, 0.4949, 1.0], ["Ga", 0.6691, 0.825, 0.0015], ["Ga", 0.4988, 0.9909, 0.9998], ["Ga", 0.6614, 0.3262, 0.0014], ["Ga", 0.8331, 0.6562, 0.0016], ["Ga", 0.8283, 0.157, 0.002], ["N", 0.1622, 0.6637, 0.013], ["N", 0.3346, 0.9985, 0.0122], ["N", 0.1616, 0.1596, 0.0135], ["N", 0.328, 0.4951, 0.0141], ["N", 0.5009, 0.826, 0.0136], ["N", 0.4951, 0.3287, 0.0136], ["N", 0.6654, 0.6574, 0.0136], ["N", 0.8356, 0.9922, 0.0139], ["N", 0.6606, 0.158, 0.0137], ["N", 0.8304, 0.4921, 0.0151], ["N", 0.0006, 0.8268, 0.0125], ["N", 0.9922, 0.3267, 0.0158], ["Ga", 0.1658, 0.667, 0.0543], ["Ga", 0.3333, 0.9999, 0.0539], ["Ga", 0.1658, 0.1643, 0.0547], ["Ga", 0.3332, 0.5002, 0.0552], ["Ga", 0.5001, 0.8326, 0.0549], ["Ga", 0.4987, 0.3323, 0.0547], ["Ga", 0.6665, 0.6652, 0.055], ["Ga", 0.8349, 0.9991, 0.0549], ["Ga", 0.6655, 0.1654, 0.055], ["Ga", 0.8334, 0.4992, 0.0555], ["Ga", 0.0012, 0.8332, 0.054], ["Ga", 0.9988, 0.3332, 0.0561], ["N", 0.0, 0.5, 0.0684], ["N", 0.1667, 0.8333, 0.0684], ["N", 0.0, 0.0, 0.0684], ["N", 0.1667, 0.3333, 0.0684], ["N", 0.3333, 0.6667, 0.0684], ["N", 0.3333, 0.1667, 0.0684], ["N", 0.5, 0.5, 0.0684], ["N", 0.6667, 0.8333, 0.0684], ["N", 0.5, 0.0, 0.0684], ["N", 0.6667, 0.3333, 0.0684], ["N", 0.8333, 0.6667, 0.0684], ["N", 0.8333, 0.1667, 0.0684], ["Ga", 0.0, 0.5, 0.1098], ["Ga", 0.1667, 0.8333, 0.1098], ["Ga", 0.0, 0.0, 0.1098], ["Ga", 0.1667, 0.3333, 0.1098], ["Ga", 0.3333, 0.6667, 0.1098], ["Ga", 0.3333, 0.1667, 0.1098], ["Ga", 0.5, 0.5, 0.1098], ["Ga", 0.6667, 0.8333, 0.1098], ["Ga", 0.5, 0.0, 0.1098], ["Ga", 0.6667, 0.3333, 0.1098], ["Ga", 0.8333, 0.6667, 0.1098], ["Ga", 0.8333, 0.1667, 0.1098], ["N", 0.1667, 0.6667, 0.1233], ["N", 0.3333, 1.0, 0.1233], ["N", 0.1667, 0.1667, 0.1233], ["N", 0.3333, 0.5, 0.1233], ["N", 0.5, 0.8333, 0.1233], ["N", 0.5, 0.3333, 0.1233], ["N", 0.6667, 0.6667, 0.1233], ["N", 0.8333, 1.0, 0.1233], ["N", 0.6667, 0.1667, 0.1233], ["N", 0.8333, 0.5, 0.1233], ["N", 0.0, 0.8333, 0.1233], ["N", 1.0, 0.3333, 0.1233], ["Ga", 0.1667, 0.6667, 0.1646], ["Ga", 0.3333, 1.0, 0.1646], ["Ga", 0.1667, 0.1667, 0.1646], ["Ga", 0.3333, 0.5, 0.1646], ["Ga", 0.5, 0.8333, 0.1646], ["Ga", 0.5, 0.3333, 0.1646], ["Ga", 0.6667, 0.6667, 0.1646], ["Ga", 0.8333, 1.0, 0.1646], ["Ga", 0.6667, 0.1667, 0.1646], ["Ga", 0.8333, 0.5, 0.1646], ["Ga", 0.0, 0.8333, 0.1646], ["Ga", 1.0, 0.3333, 0.1646], ["N", 0.0, 0.5, 0.1782], ["N", 0.1667, 0.8333, 0.1782], ["N", 0.0, 0.0, 0.1782], ["N", 0.1667, 0.3333, 0.1782], ["N", 0.3333, 0.6667, 0.1782], ["N", 0.3333, 0.1667, 0.1782], ["N", 0.5, 0.5, 0.1782], ["N", 0.6667, 0.8333, 0.1782], ["N", 0.5, 0.0, 0.1782], ["N", 0.6667, 0.3333, 0.1782], ["N", 0.8333, 0.6667, 0.1782], ["N", 0.8333, 0.1667, 0.1782], ["Ga", 0.0, 0.5, 0.2195], ["Ga", 0.1667, 0.8333, 0.2195], ["Ga", 0.0, 0.0, 0.2195], ["Ga", 0.1667, 0.3333, 0.2195], ["Ga", 0.3333, 0.6667, 0.2195], ["Ga", 0.3333, 0.1667, 0.2195], ["Ga", 0.5, 0.5, 0.2195], ["Ga", 0.6667, 0.8333, 0.2195], ["Ga", 0.5, 0.0, 0.2195], ["Ga", 0.6667, 0.3333, 0.2195], ["Ga", 0.8333, 0.6667, 0.2195], ["Ga", 0.8333, 0.1667, 0.2195], ["N", 0.1667, 0.6667, 0.233], ["N", 0.3333, 1.0, 0.233], ["N", 0.1667, 0.1667, 0.233], ["N", 0.3333, 0.5, 0.233], ["N", 0.5, 0.8333, 0.233], ["N", 0.5, 0.3333, 0.233], ["N", 0.6667, 0.6667, 0.233], ["N", 0.8333, 1.0, 0.233], ["N", 0.6667, 0.1667, 0.233], ["N", 0.8333, 0.5, 0.233], ["N", 0.0, 0.8333, 0.233], ["N", 1.0, 0.3333, 0.233], ["H", 0.3333, 1.0, 0.2546], ["H", 0.1667, 0.1667, 0.2546], ["H", 0.3333, 0.5, 0.2546], ["H", 0.5, 0.8333, 0.2546], ["H", 0.6667, 0.6667, 0.2546], ["H", 0.6667, 0.1667, 0.2546], ["H", 0.8333, 0.5, 0.2546], ["H", 0.0, 0.8333, 0.2546], ["H", 1.0, 0.3333, 0.2546], ["O", 0.5831, 0.5927, 0.8467], ["O", 0.3851, 0.3931, 0.8118], ["O", 0.5277, 0.5426, 0.6306], ["Si", 0.3408, 0.0571, 0.6562], ["N", 0.1554, 0.7651, 0.8549], ["N", 0.2488, 0.4042, 0.9071], ["Si", 0.547, 0.6891, 0.6405], ["Hf", 0.2985, 0.3484, 0.9443], ["N", 0.2102, 0.9377, 0.6784], ["Si", 0.8792, 0.2237, 0.6622], ["Si", 0.825, 0.9966, 0.778], ["N", 0.0168, 0.9549, 0.9569], ["Hf", 0.6972, 0.9893, 0.9391], ["Hf", 0.2465, 0.6107, 0.8199], ["N", 0.3309, 0.7891, 0.9111], ["O", 0.2656, 0.5153, 0.7873], ["O", 0.8491, 0.8883, 0.854], ["Hf", 0.8444, 0.8, 0.9382], ["Si", 0.5716, 0.516, 0.7397], ["Si", 0.9975, 0.6309, 0.8411], ["N", 0.1664, 0.3116, 0.6304], ["O", 0.3933, 0.1433, 0.7738], ["O", 0.1774, 0.1998, 0.679], ["Hf", 0.3246, 0.1467, 0.8631], ["O", 0.4309, 0.7987, 0.8223], ["Si", 0.4217, 0.4678, 0.843], ["O", 0.5027, 0.9431, 0.9593], ["N", 0.2806, 0.1306, 0.6327], ["O", 0.7014, 0.8236, 0.6281], ["O", 0.8687, 0.5606, 0.8636], ["O", 0.6092, 0.7341, 0.6726], ["Si", 0.1869, 0.0096, 0.9456], ["O", 0.2013, 0.0223, 0.9101], ["Hf", 0.527, 0.9486, 0.8755], ["O", 0.2523, 0.9256, 0.8056], ["O", 0.3984, 0.8016, 0.7687], ["O", 0.6924, 0.035, 0.8508], ["O", 0.0102, 0.3807, 0.6657], ["O", 0.833, 0.6231, 0.9609], ["O", 0.1494, 0.539, 0.6238], ["O", 0.0372, 0.5312, 0.8239], ["O", 0.9, 0.1016, 0.6763], ["O", 0.7048, 0.8257, 0.9625], ["O", 0.6691, 0.3466, 0.9631], ["O", 0.9664, 0.278, 0.9176], ["Si", 0.816, 0.4657, 0.9508], ["Si", 0.3555, 0.4391, 0.7807], ["Hf", 0.6886, 0.7457, 0.8734], ["N", 0.7869, 0.1754, 0.6329], ["O", 0.0719, 0.6531, 0.6803], ["O", 0.1242, 0.3304, 0.964], ["Si", 0.8542, 0.5918, 0.8964], ["O", 0.0329, 0.8701, 0.7247], ["Hf", 0.1438, 0.5555, 0.7045], ["O", 0.356, 0.7014, 0.7159], ["N", 0.7174, 0.665, 0.7314], ["O", 0.8358, 0.1085, 0.7545], ["O", 0.9879, 0.7348, 0.9087], ["O", 0.0992, 0.3686, 0.7199], ["O", 0.5912, 0.9312, 0.7182], ["O", 0.28, 0.1273, 0.7232], ["Hf", 0.8838, 0.0741, 0.8455], ["Si", 0.0819, 0.3484, 0.8927], ["O", 0.778, 0.8976, 0.9115], ["O", 0.3821, 0.0105, 0.8761], ["Si", 0.9678, 0.3068, 0.9512], ["O", 0.6592, 0.8964, 0.787], ["N", 0.8345, 0.1515, 0.9624], ["O", 0.432, 0.1666, 0.8293], ["O", 0.9152, 0.0805, 0.8051], ["Hf", 0.6285, 0.2047, 0.654], ["O", 0.461, 0.4937, 0.962], ["Si", 0.3016, 0.7699, 0.741], ["O", 0.422, 0.7134, 0.6317], ["Si", 0.8681, 0.826, 0.7329], ["N", 0.8096, 0.9005, 0.7085], ["N", 0.2995, 0.1721, 0.9583], ["O", 0.2931, 0.9071, 0.732], ["Si", 0.0805, 0.7837, 0.663], ["N", 0.2221, 0.8754, 0.9559], ["O", 0.3122, 0.6778, 0.9622], ["Hf", 0.3093, 0.5986, 0.891], ["O", 0.0301, 0.2348, 0.8674], ["O", 0.7653, 0.2192, 0.6868], ["O", 0.9306, 0.7828, 0.6645], ["O", 0.8809, 0.8986, 0.764], ["O", 0.9817, 0.7451, 0.8204], ["Si", 0.3774, 0.2307, 0.7492], ["O", 0.5292, 0.0386, 0.7974], ["Si", 0.1603, 0.1699, 0.6453], ["Si", 0.5105, 0.8843, 0.794], ["O", 0.4598, 0.515, 0.715], ["O", 0.6306, 0.0524, 0.9072], ["O", 0.8107, 0.4598, 0.9163], ["O", 0.7373, 0.6406, 0.9019], ["O", 0.4631, 0.1665, 0.6772], ["O", 0.1426, 0.6405, 0.7418], ["Si", 0.3404, 0.8208, 0.947], ["O", 0.1279, 0.7926, 0.6306], ["O", 0.5201, 0.7622, 0.8821], ["O", 0.1013, 0.5033, 0.8857], ["O", 0.5131, 0.5516, 0.7688], ["N", 0.2864, 0.3135, 0.7552], ["Si", 0.1345, 0.8737, 0.8303], ["O", 0.6648, 0.3607, 0.6313], ["O", 0.0041, 0.0294, 0.6343], ["N", 0.956, 0.4496, 0.9614], ["O", 0.1441, 0.0106, 0.8455], ["O", 0.4568, 0.03, 0.6348], ["N", 0.3138, 0.5338, 0.85], ["Hf", 0.8406, 0.8947, 0.6637], ["Si", 0.1992, 0.9579, 0.7147], ["Hf", 0.7827, 0.0729, 0.7151], ["O", 0.5387, 0.3535, 0.7398], ["Hf", 0.2523, 0.3411, 0.7103], ["O", 0.3974, 0.3462, 0.8658], ["Si", 0.4033, 0.0707, 0.8019], ["Hf", 0.1938, 0.8427, 0.8958], ["O", 0.2628, 0.5016, 0.6757], ["Si", 0.1602, 0.4397, 0.648], ["Hf", 0.5777, 0.7426, 0.7131]]}, "structure_after_r2scan": {"lattice_angstrom": [[9.567, 5.524, 0.0], [-9.567, 5.524, 0.0], [0.0, 0.0, 47.325]], "sites_fractional": [["Ga", 0.0232, 0.5082, 0.5929], ["Ga", 0.164, 0.8327, 0.5929], ["Ga", 0.0015, 0.0071, 0.5934], ["Ga", 0.1678, 0.332, 0.5909], ["Ga", 0.3322, 0.6649, 0.5968], ["Ga", 0.3306, 0.1648, 0.5939], ["Ga", 0.4994, 0.5002, 0.5929], ["Ga", 0.6724, 0.8409, 0.5898], ["Ga", 0.4944, 0.0023, 0.5942], ["Ga", 0.6684, 0.3392, 0.5932], ["Ga", 0.8342, 0.668, 0.5868], ["Ga", 0.8289, 0.1726, 0.5944], ["N", 0.1762, 0.6767, 0.5781], ["N", 0.3296, 0.9989, 0.5795], ["N", 0.1669, 0.1648, 0.5781], ["N", 0.3353, 0.5033, 0.5793], ["N", 0.5023, 0.8398, 0.5801], ["N", 0.4987, 0.3342, 0.5798], ["N", 0.6677, 0.6679, 0.5778], ["N", 0.8379, 0.0093, 0.5795], ["N", 0.6607, 0.1686, 0.5795], ["N", 0.8448, 0.5044, 0.5809], ["N", 0.9988, 0.8388, 0.5798], ["N", 0.9987, 0.3333, 0.579], ["Ga", 0.169, 0.6682, 0.5379], ["Ga", 0.3334, 0.0001, 0.5384], ["Ga", 0.1672, 0.1665, 0.5377], ["Ga", 0.3337, 0.5016, 0.5384], ["Ga", 0.4985, 0.8342, 0.5388], ["Ga", 0.4989, 0.333, 0.5385], ["Ga", 0.6651, 0.6662, 0.5368], ["Ga", 0.8349, 0.0025, 0.5381], ["Ga", 0.6652, 0.1658, 0.5385], ["Ga", 0.8352, 0.4987, 0.538], ["Ga", 0.0018, 0.836, 0.5376], ["Ga", 0.9993, 0.3327, 0.5381], ["N", 0.0, 0.5, 0.5245], ["N", 0.1667, 0.8333, 0.5245], ["N", 0.0, 0.0, 0.5245], ["N", 0.1667, 0.3333, 0.5245], ["N", 0.3333, 0.6667, 0.5245], ["N", 0.3333, 0.1667, 0.5245], ["N", 0.5, 0.5, 0.5245], ["N", 0.6667, 0.8333, 0.5245], ["N", 0.5, 0.0, 0.5245], ["N", 0.6667, 0.3333, 0.5245], ["N", 0.8333, 0.6667, 0.5245], ["N", 0.8333, 0.1667, 0.5245], ["Ga", 0.0, 0.5, 0.4831], ["Ga", 0.1667, 0.8333, 0.4831], ["Ga", 0.0, 0.0, 0.4831], ["Ga", 0.1667, 0.3333, 0.4831], ["Ga", 0.3333, 0.6667, 0.4831], ["Ga", 0.3333, 0.1667, 0.4831], ["Ga", 0.5, 0.5, 0.4831], ["Ga", 0.6667, 0.8333, 0.4831], ["Ga", 0.5, 0.0, 0.4831], ["Ga", 0.6667, 0.3333, 0.4831], ["Ga", 0.8333, 0.6667, 0.4831], ["Ga", 0.8333, 0.1667, 0.4831], ["N", 0.1667, 0.6667, 0.4696], ["N", 0.3333, 1.0, 0.4696], ["N", 0.1667, 0.1667, 0.4696], ["N", 0.3333, 0.5, 0.4696], ["N", 0.5, 0.8333, 0.4696], ["N", 0.5, 0.3333, 0.4696], ["N", 0.6667, 0.6667, 0.4696], ["N", 0.8333, 1.0, 0.4696], ["N", 0.6667, 0.1667, 0.4696], ["N", 0.8333, 0.5, 0.4696], ["N", 0.0, 0.8333, 0.4696], ["N", 1.0, 0.3333, 0.4696], ["Ga", 0.1667, 0.6667, 0.4282], ["Ga", 0.3333, 1.0, 0.4282], ["Ga", 0.1667, 0.1667, 0.4282], ["Ga", 0.3333, 0.5, 0.4282], ["Ga", 0.5, 0.8333, 0.4282], ["Ga", 0.5, 0.3333, 0.4282], ["Ga", 0.6667, 0.6667, 0.4282], ["Ga", 0.8333, 1.0, 0.4282], ["Ga", 0.6667, 0.1667, 0.4282], ["Ga", 0.8333, 0.5, 0.4282], ["Ga", 0.0, 0.8333, 0.4282], ["Ga", 1.0, 0.3333, 0.4282], ["N", 0.0, 0.5, 0.4147], ["N", 0.1667, 0.8333, 0.4147], ["N", 0.0, 0.0, 0.4147], ["N", 0.1667, 0.3333, 0.4147], ["N", 0.3333, 0.6667, 0.4147], ["N", 0.3333, 0.1667, 0.4147], ["N", 0.5, 0.5, 0.4147], ["N", 0.6667, 0.8333, 0.4147], ["N", 0.5, 0.0, 0.4147], ["N", 0.6667, 0.3333, 0.4147], ["N", 0.8333, 0.6667, 0.4147], ["N", 0.8333, 0.1667, 0.4147], ["Ga", 0.0, 0.5, 0.3733], ["Ga", 0.1667, 0.8333, 0.3733], ["Ga", 0.0, 0.0, 0.3733], ["Ga", 0.1667, 0.3333, 0.3733], ["Ga", 0.3333, 0.6667, 0.3733], ["Ga", 0.3333, 0.1667, 0.3733], ["Ga", 0.5, 0.5, 0.3733], ["Ga", 0.6667, 0.8333, 0.3733], ["Ga", 0.5, 0.0, 0.3733], ["Ga", 0.6667, 0.3333, 0.3733], ["Ga", 0.8333, 0.6667, 0.3733], ["Ga", 0.8333, 0.1667, 0.3733], ["N", 0.1667, 0.6667, 0.3598], ["N", 0.3333, 1.0, 0.3598], ["N", 0.1667, 0.1667, 0.3598], ["N", 0.3333, 0.5, 0.3598], ["N", 0.5, 0.8333, 0.3598], ["N", 0.5, 0.3333, 0.3598], ["N", 0.6667, 0.6667, 0.3598], ["N", 0.8333, 1.0, 0.3598], ["N", 0.6667, 0.1667, 0.3598], ["N", 0.8333, 0.5, 0.3598], ["N", 0.0, 0.8333, 0.3598], ["N", 1.0, 0.3333, 0.3598], ["H", 0.3333, 1.0, 0.3383], ["H", 0.1667, 0.1667, 0.3383], ["H", 0.3333, 0.5, 0.3383], ["H", 0.5, 0.8333, 0.3383], ["H", 0.6667, 0.6667, 0.3383], ["H", 0.6667, 0.1667, 0.3383], ["H", 0.8333, 0.5, 0.3383], ["H", 0.0, 0.8333, 0.3383], ["H", 1.0, 0.3333, 0.3383], ["Ga", 0.9974, 0.496, 0.0001], ["Ga", 0.1705, 0.8341, 0.9972], ["Ga", 0.0013, 0.995, 0.9975], ["Ga", 0.159, 0.3288, 0.0036], ["Ga", 0.3307, 0.6637, 0.999], ["Ga", 0.333, 0.1684, 0.9989], ["Ga", 0.4972, 0.4972, 0.9996], ["Ga", 0.67, 0.8276, 0.0014], ["Ga", 0.5001, 0.9946, 0.0001], ["Ga", 0.6642, 0.3301, 0.0003], ["Ga", 0.8352, 0.6594, 0.0013], ["Ga", 0.8319, 0.1609, 0.0019], ["N", 0.1648, 0.6657, 0.0127], ["N", 0.3365, 0.0011, 0.013], ["N", 0.1624, 0.1625, 0.0139], ["N", 0.3298, 0.4983, 0.0136], ["N", 0.5015, 0.8281, 0.0134], ["N", 0.4986, 0.3323, 0.0134], ["N", 0.667, 0.6599, 0.0133], ["N", 0.8361, 0.9946, 0.014], ["N", 0.6633, 0.162, 0.0133], ["N", 0.8319, 0.4949, 0.0148], ["N", 0.002, 0.8286, 0.0129], ["N", 0.9955, 0.3308, 0.0155], ["Ga", 0.1662, 0.6672, 0.0541], ["Ga", 0.3336, 0.0003, 0.0542], ["Ga", 0.1657, 0.1651, 0.0548], ["Ga", 0.3333, 0.5007, 0.0549], ["Ga", 0.5, 0.8326, 0.0547], ["Ga", 0.4994, 0.3329, 0.0545], ["Ga", 0.6667, 0.6654, 0.0549], ["Ga", 0.8349, 0.9994, 0.0549], ["Ga", 0.6657, 0.1661, 0.0548], ["Ga", 0.8334, 0.4994, 0.0553], ["Ga", 0.0011, 0.8332, 0.0542], ["Ga", 0.9993, 0.3336, 0.0559], ["N", 0.0, 0.5, 0.0684], ["N", 0.1667, 0.8333, 0.0684], ["N", 0.0, 0.0, 0.0684], ["N", 0.1667, 0.3333, 0.0684], ["N", 0.3333, 0.6667, 0.0684], ["N", 0.3333, 0.1667, 0.0684], ["N", 0.5, 0.5, 0.0684], ["N", 0.6667, 0.8333, 0.0684], ["N", 0.5, 0.0, 0.0684], ["N", 0.6667, 0.3333, 0.0684], ["N", 0.8333, 0.6667, 0.0684], ["N", 0.8333, 0.1667, 0.0684], ["Ga", 0.0, 0.5, 0.1098], ["Ga", 0.1667, 0.8333, 0.1098], ["Ga", 0.0, 0.0, 0.1098], ["Ga", 0.1667, 0.3333, 0.1098], ["Ga", 0.3333, 0.6667, 0.1098], ["Ga", 0.3333, 0.1667, 0.1098], ["Ga", 0.5, 0.5, 0.1098], ["Ga", 0.6667, 0.8333, 0.1098], ["Ga", 0.5, 0.0, 0.1098], ["Ga", 0.6667, 0.3333, 0.1098], ["Ga", 0.8333, 0.6667, 0.1098], ["Ga", 0.8333, 0.1667, 0.1098], ["N", 0.1667, 0.6667, 0.1233], ["N", 0.3333, 1.0, 0.1233], ["N", 0.1667, 0.1667, 0.1233], ["N", 0.3333, 0.5, 0.1233], ["N", 0.5, 0.8333, 0.1233], ["N", 0.5, 0.3333, 0.1233], ["N", 0.6667, 0.6667, 0.1233], ["N", 0.8333, 1.0, 0.1233], ["N", 0.6667, 0.1667, 0.1233], ["N", 0.8333, 0.5, 0.1233], ["N", 0.0, 0.8333, 0.1233], ["N", 1.0, 0.3333, 0.1233], ["Ga", 0.1667, 0.6667, 0.1646], ["Ga", 0.3333, 1.0, 0.1646], ["Ga", 0.1667, 0.1667, 0.1646], ["Ga", 0.3333, 0.5, 0.1646], ["Ga", 0.5, 0.8333, 0.1646], ["Ga", 0.5, 0.3333, 0.1646], ["Ga", 0.6667, 0.6667, 0.1646], ["Ga", 0.8333, 1.0, 0.1646], ["Ga", 0.6667, 0.1667, 0.1646], ["Ga", 0.8333, 0.5, 0.1646], ["Ga", 0.0, 0.8333, 0.1646], ["Ga", 1.0, 0.3333, 0.1646], ["N", 0.0, 0.5, 0.1782], ["N", 0.1667, 0.8333, 0.1782], ["N", 0.0, 0.0, 0.1782], ["N", 0.1667, 0.3333, 0.1782], ["N", 0.3333, 0.6667, 0.1782], ["N", 0.3333, 0.1667, 0.1782], ["N", 0.5, 0.5, 0.1782], ["N", 0.6667, 0.8333, 0.1782], ["N", 0.5, 0.0, 0.1782], ["N", 0.6667, 0.3333, 0.1782], ["N", 0.8333, 0.6667, 0.1782], ["N", 0.8333, 0.1667, 0.1782], ["Ga", 0.0, 0.5, 0.2195], ["Ga", 0.1667, 0.8333, 0.2195], ["Ga", 0.0, 0.0, 0.2195], ["Ga", 0.1667, 0.3333, 0.2195], ["Ga", 0.3333, 0.6667, 0.2195], ["Ga", 0.3333, 0.1667, 0.2195], ["Ga", 0.5, 0.5, 0.2195], ["Ga", 0.6667, 0.8333, 0.2195], ["Ga", 0.5, 0.0, 0.2195], ["Ga", 0.6667, 0.3333, 0.2195], ["Ga", 0.8333, 0.6667, 0.2195], ["Ga", 0.8333, 0.1667, 0.2195], ["N", 0.1667, 0.6667, 0.233], ["N", 0.3333, 1.0, 0.233], ["N", 0.1667, 0.1667, 0.233], ["N", 0.3333, 0.5, 0.233], ["N", 0.5, 0.8333, 0.233], ["N", 0.5, 0.3333, 0.233], ["N", 0.6667, 0.6667, 0.233], ["N", 0.8333, 1.0, 0.233], ["N", 0.6667, 0.1667, 0.233], ["N", 0.8333, 0.5, 0.233], ["N", 0.0, 0.8333, 0.233], ["N", 1.0, 0.3333, 0.233], ["H", 0.3333, 1.0, 0.2546], ["H", 0.1667, 0.1667, 0.2546], ["H", 0.3333, 0.5, 0.2546], ["H", 0.5, 0.8333, 0.2546], ["H", 0.6667, 0.6667, 0.2546], ["H", 0.6667, 0.1667, 0.2546], ["H", 0.8333, 0.5, 0.2546], ["H", 0.0, 0.8333, 0.2546], ["H", 1.0, 0.3333, 0.2546], ["O", 0.6013, 0.6207, 0.8466], ["O", 0.3964, 0.3824, 0.8167], ["O", 0.5297, 0.5409, 0.6307], ["Si", 0.3463, 0.0544, 0.6558], ["N", 0.1745, 0.7939, 0.8537], ["N", 0.2491, 0.4111, 0.9071], ["Si", 0.5514, 0.6881, 0.641], ["Hf", 0.3042, 0.3497, 0.9432], ["N", 0.2138, 0.9322, 0.6773], ["Si", 0.8845, 0.2235, 0.6617], ["Si", 0.8347, 0.9845, 0.7775], ["N", 0.0177, 0.9587, 0.9581], ["Hf", 0.7042, 0.9996, 0.9399], ["Hf", 0.2519, 0.5958, 0.8196], ["N", 0.3422, 0.8178, 0.9103], ["O", 0.2756, 0.4947, 0.7889], ["O", 0.896, 0.9028, 0.8583], ["Hf", 0.8477, 0.8094, 0.9379], ["Si", 0.5747, 0.5164, 0.7403], ["Si", 0.0185, 0.6593, 0.8394], ["N", 0.1693, 0.3067, 0.6299], ["O", 0.4382, 0.1403, 0.7668], ["O", 0.1838, 0.1996, 0.6792], ["Hf", 0.3818, 0.1847, 0.852], ["O", 0.4291, 0.7777, 0.8156], ["Si", 0.4452, 0.4847, 0.8458], ["O", 0.5083, 0.9546, 0.9596], ["N", 0.2857, 0.1288, 0.6326], ["O", 0.7059, 0.8216, 0.6283], ["O", 0.8878, 0.5894, 0.8617], ["O", 0.6139, 0.7303, 0.673], ["Si", 0.188, 0.0143, 0.9472], ["O", 0.2013, 0.0326, 0.9125], ["Hf", 0.5275, 0.9515, 0.8797], ["O", 0.2877, 0.942, 0.8029], ["O", 0.4271, 0.7911, 0.7606], ["O", 0.6983, 0.9761, 0.8561], ["O", 0.0178, 0.3798, 0.6652], ["O", 0.8372, 0.6313, 0.9604], ["O", 0.156, 0.5364, 0.6233], ["O", 0.0523, 0.5518, 0.8234], ["O", 0.9053, 0.1011, 0.6755], ["O", 0.707, 0.8323, 0.9624], ["O", 0.6767, 0.3552, 0.9619], ["O", 0.9693, 0.2893, 0.9169], ["Si", 0.8225, 0.4765, 0.9493], ["Si", 0.3684, 0.4202, 0.7837], ["Hf", 0.7039, 0.7808, 0.8727], ["N", 0.7901, 0.1766, 0.6325], ["O", 0.0716, 0.6476, 0.6795], ["O", 0.1308, 0.3373, 0.9632], ["Si", 0.8669, 0.6135, 0.8947], ["O", 0.0359, 0.8616, 0.7225], ["Hf", 0.1496, 0.5501, 0.7021], ["O", 0.3604, 0.7105, 0.7091], ["N", 0.7175, 0.6656, 0.7311], ["O", 0.8424, 0.0981, 0.7548], ["O", 0.0037, 0.7485, 0.9082], ["O", 0.107, 0.3631, 0.7195], ["O", 0.6022, 0.9412, 0.7149], ["O", 0.2818, 0.1215, 0.722], ["Hf", 0.9016, 0.0707, 0.8466], ["Si", 0.0854, 0.3589, 0.8921], ["O", 0.7894, 0.9174, 0.9122], ["O", 0.4032, 0.0409, 0.8736], ["Si", 0.9752, 0.3163, 0.9506], ["O", 0.6697, 0.8691, 0.7842], ["N", 0.8444, 0.1602, 0.9624], ["O", 0.4967, 0.1872, 0.8211], ["O", 0.9136, 0.0648, 0.8059], ["Hf", 0.6343, 0.2078, 0.6547], ["O", 0.4618, 0.4966, 0.9615], ["Si", 0.3121, 0.7676, 0.7368], ["O", 0.4285, 0.7148, 0.6316], ["Si", 0.8736, 0.8223, 0.7321], ["N", 0.8169, 0.9021, 0.7084], ["N", 0.3003, 0.1765, 0.96], ["O", 0.2962, 0.903, 0.7312], ["Si", 0.0811, 0.7786, 0.6623], ["N", 0.2254, 0.8821, 0.9575], ["O", 0.3205, 0.6891, 0.9606], ["Hf", 0.3134, 0.6067, 0.8924], ["O", 0.0317, 0.2478, 0.8664], ["O", 0.775, 0.2241, 0.6864], ["O", 0.9313, 0.7784, 0.6641], ["O", 0.901, 0.8969, 0.7632], ["O", 0.0123, 0.7733, 0.8168], ["Si", 0.3927, 0.2247, 0.7467], ["O", 0.5557, 0.022, 0.7924], ["Si", 0.1653, 0.1673, 0.6457], ["Si", 0.5222, 0.8627, 0.7888], ["O", 0.453, 0.5242, 0.7194], ["O", 0.642, 0.0698, 0.908], ["O", 0.8184, 0.4789, 0.9147], ["O", 0.7531, 0.6665, 0.9003], ["O", 0.4659, 0.1627, 0.6772], ["O", 0.1572, 0.6336, 0.7401], ["Si", 0.3457, 0.8346, 0.9468], ["O", 0.1227, 0.7825, 0.6297], ["O", 0.5225, 0.7648, 0.8876], ["O", 0.1083, 0.5159, 0.885], ["O", 0.5281, 0.5284, 0.7726], ["N", 0.2975, 0.2967, 0.7578], ["Si", 0.1665, 0.8996, 0.8269], ["O", 0.6665, 0.3599, 0.6312], ["O", 0.0094, 0.0264, 0.6344], ["N", 0.9613, 0.4584, 0.9605], ["O", 0.1897, 0.0486, 0.8391], ["O", 0.4641, 0.0307, 0.6346], ["N", 0.3272, 0.5389, 0.852], ["Hf", 0.8448, 0.8931, 0.6637], ["Si", 0.2023, 0.9524, 0.7134], ["Hf", 0.7949, 0.0772, 0.7151], ["O", 0.5412, 0.3554, 0.7339], ["Hf", 0.2586, 0.3341, 0.7122], ["O", 0.4392, 0.3684, 0.8683], ["Si", 0.4439, 0.0732, 0.7962], ["Hf", 0.2041, 0.8724, 0.8944], ["O", 0.2704, 0.4974, 0.6748], ["Si", 0.1672, 0.4364, 0.6474], ["Hf", 0.5817, 0.7485, 0.7131]]}, "definitions": "The barrier for holes is the channel's valence edge less the insulator's, and that for electrons is the insulator's conduction edge less the channel's. By our own rule, the glass's valence edge passes over one filled level for every 20 anions, which in oxides usually puts it 0.2 to 0.7 eV under the highest, and with nitrogen can put it further. Its conduction edge passes over up to as many empty levels that are spread over fewer than ten atoms.", "run_times": ["r²SCAN and HSE06 on the channel's crystal (4 atoms): 11 s on 16 vCPUs (Intel Xeon).", "melt, quench and vibrations of the glass with PET-MAD, 6 runs (113 atoms): 1,573 to 2,464 s each on 4 vCPUs (AMD EPYC, Intel Xeon).", "r²SCAN relaxation of the glass in the DFT code, 6 runs (113 atoms): 252 to 396 s each on 16 vCPUs (AMD EPYC).", "levels of the glass in the DFT code, once with HSE06 and twice with dielectric-dependent PBE0, 6 runs (113 atoms): 564 to 727 s each on 16 vCPUs (AMD EPYC, Intel Xeon).", "melt and quench of the insulator on the channel with PET-MAD, 10 runs (289 atoms): 620 to 1,483 s each on 16 vCPUs (AMD EPYC, Intel Xeon).", "r²SCAN relaxation of the stack in the DFT code, 10 runs (379 atoms): 554 to 1,099 s each on 16 vCPUs (AMD EPYC, Intel Xeon)."]}